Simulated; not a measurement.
{"formula": "CaMnSi2O6", "space_group": "C2/c", "property": "phonon spectrum", "method": {"name": "harmonic phonons by finite displacements in r²SCAN+U", "program": "The DFT code for the forces and phonopy 4.13 for the interpolation, with our own scripts for the force constants and sums", "known_error": "In our tests of r²SCAN on magnetic insulators, mostly with a U, the highest optical frequency at Γ, without any longitudinal shift, was typically 1% from the measured one and at worst 35% (17 crystals), and the entropy, which lacks the spins' part, up to 22% too low (4)."}, "notes": ["The force constants are from frozen waves at 6 distinct wavevectors, on a superlattice that is at least 10 Å across.", "The LO–TO splitting is from Born charges and ε∞ found by perturbation theory with PBEsol+U, on the crystal as relaxed in PBEsol+U, with a U of 3.9 eV on Mn, so the longitudinal modes and the highest frequency are less sure than the rest.", "The optical frequencies at Γ are without the shift of the longitudinal modes.", "The sums over the modes are given whether or not the crystal survives to each temperature, and leave out anharmonicity, thermal expansion and the spins' part.", "An instability between the calculated wavevectors could be missed, as could a weak one to a uniform strain.", "The Debye temperature is that of a Debye spectrum with the same mean frequency, and can lie far from the usual one, which rests on the sound waves.", "The dispersion's lines are in the reciprocal axes of the conventional cell, and run from Γ up to the wave that doubles the primitive cell. A point with * is interpolated, which is least sure for the lowest branches, and can make a real mode imaginary. At ζ = 0 the longitudinal modes have their shift for that direction.", "Wavevectors q are in the reciprocal axes of the conventional cell.", "The remaining notes are on the crystal's structure and ground state.", "In our tests on oxides of divalent Mn or Ni, the gap in r²SCAN with a U was mostly too narrow, by up to 1.8 eV.", "r²SCAN+U can choose the wrong magnetic order, or give one to a crystal that really has none."], "values": {"has_imaginary_modes": false, "highest_frequency_cm-1": 1145, "optical_frequencies_at_gamma_cm-1": [100, 119, 119, 133, 139, 140, 161, 172, 172, 187, 207, 217, 218, 231, 232, 240, 265, 270, 284, 289, 295, 296, 298, 324, 334, 336, 354, 370, 372, 382, 396, 435, 442, 455, 481, 484, 487, 494, 496, 517, 542, 609, 645, 667, 696, 850, 851, 899, 904, 948, 955, 957, 1008, 1026, 1028, 1039, 1056], "highest_longitudinal_frequency_at_gamma_cm-1": 1122, "frequencies_at_zone_boundary_cm-1": {"q = (1/2, 1/2, 0)": [74, 85, 96, 105, 122, 130, 137, 141, 148, 157, 176, 178, 201, 202, 217, 221, 231, 237, 248, 258, 266, 276, 279, 296, 305, 314, 331, 333, 348, 350, 360, 370, 392, 393, 438, 450, 458, 463, 481, 495, 502, 503, 531, 541, 619, 645, 678, 690, 850, 851, 907, 909, 952, 960, 978, 1003, 1023, 1028, 1051, 1126], "q = (1/2, 1/2, 1/2)": [85, 101, 121, 130, 134, 141, 145, 165, 171, 173, 190, 194, 210, 211, 225, 226, 237, 251, 258, 272, 274, 276, 287, 294, 299, 305, 311, 321, 345, 360, 362, 370, 409, 410, 411, 416, 447, 458, 458, 467, 532, 533, 536, 544, 635, 636, 659, 663, 897, 904, 915, 922, 952, 958, 971, 972, 1028, 1030, 1051, 1068], "q = (1, 0, 0)": [86, 102, 115, 118, 125, 127, 130, 151, 164, 173, 176, 191, 191, 204, 213, 216, 230, 234, 255, 264, 266, 267, 283, 304, 305, 312, 323, 337, 343, 357, 370, 370, 371, 396, 432, 440, 462, 465, 485, 492, 498, 502, 502, 559, 628, 647, 681, 684, 850, 851, 907, 920, 945, 956, 975, 1008, 1016, 1021, 1041, 1145], "q = (0, 0, 1/2)": [88, 88, 101, 101, 119, 119, 144, 144, 186, 186, 190, 190, 212, 212, 223, 223, 255, 255, 258, 258, 277, 277, 291, 291, 304, 304, 313, 313, 346, 346, 384, 384, 401, 401, 420, 420, 427, 427, 484, 484, 524, 524, 556, 556, 639, 639, 658, 658, 899, 899, 928, 928, 945, 945, 977, 977, 1036, 1036, 1048, 1048], "q = (1, 0, 1/2)": [122, 122, 132, 132, 150, 150, 160, 160, 176, 176, 181, 181, 202, 202, 226, 226, 249, 249, 266, 266, 272, 272, 297, 297, 304, 304, 309, 309, 340, 340, 377, 377, 407, 407, 421, 421, 438, 438, 470, 470, 531, 531, 541, 541, 620, 620, 670, 670, 904, 904, 911, 911, 951, 951, 978, 978, 1022, 1022, 1070, 1070]}, "dispersion_cm-1": {"(ζ, 0, 0)": {"ζ = 0": [0, 0, 0, 100, 119, 127, 133, 139, 141, 161, 172, 172, 187, 207, 217, 218, 232, 238, 264, 265, 270, 284, 289, 295, 296, 322, 324, 336, 354, 370, 372, 373, 383, 396, 435, 444, 455, 481, 484, 487, 495, 496, 517, 542, 623, 645, 667, 696, 850, 851, 899, 904, 948, 957, 988, 1008, 1026, 1028, 1056, 1120], "ζ = 1/2*": [64, 70, 109, 116, 123, 128, 129, 138, 142, 170, 172, 176, 191, 203, 212, 223, 228, 246, 248, 251, 270, 281, 288, 297, 304, 316, 336, 339, 353, 358, 372, 374, 382, 388, 427, 451, 456, 469, 487, 489, 497, 498, 512, 551, 628, 644, 672, 693, 850, 851, 905, 908, 946, 964, 977, 1003, 1023, 1024, 1051, 1134], "ζ = 1": [86, 102, 115, 118, 125, 127, 130, 151, 164, 173, 176, 191, 191, 204, 213, 216, 230, 234, 255, 264, 266, 267, 283, 304, 305, 312, 323, 337, 343, 357, 370, 370, 371, 396, 432, 440, 462, 465, 485, 492, 498, 502, 502, 559, 628, 647, 681, 684, 850, 851, 907, 920, 945, 956, 975, 1008, 1016, 1021, 1041, 1145]}, "(0, ζ, 0)": {"ζ = 0": [0, 0, 0, 100, 119, 119, 133, 139, 140, 161, 172, 180, 187, 217, 218, 231, 232, 232, 239, 265, 284, 289, 294, 295, 296, 298, 324, 334, 336, 355, 370, 372, 382, 403, 435, 442, 474, 481, 487, 488, 494, 517, 536, 542, 609, 645, 671, 696, 850, 851, 899, 917, 955, 957, 976, 1008, 1026, 1028, 1039, 1114], "ζ = 1/2*": [67, 78, 113, 114, 117, 123, 131, 143, 145, 154, 158, 182, 192, 205, 225, 227, 232, 241, 246, 247, 278, 284, 286, 303, 304, 310, 322, 327, 330, 355, 360, 370, 385, 404, 437, 450, 456, 469, 486, 494, 497, 506, 520, 551, 619, 648, 678, 690, 850, 851, 903, 920, 949, 959, 974, 1010, 1024, 1031, 1034, 1128], "ζ = 1": [86, 102, 115, 118, 125, 127, 130, 151, 164, 173, 176, 191, 191, 204, 213, 216, 230, 234, 255, 264, 266, 267, 283, 304, 305, 312, 323, 337, 343, 357, 370, 370, 371, 396, 432, 440, 462, 465, 485, 492, 498, 502, 502, 559, 628, 647, 681, 684, 850, 851, 907, 920, 945, 956, 975, 1008, 1016, 1021, 1041, 1145]}, "(0, 0, ζ)": {"ζ = 0": [0, 0, 0, 100, 119, 121, 133, 139, 144, 161, 172, 172, 187, 207, 217, 220, 232, 232, 240, 265, 270, 284, 289, 295, 296, 310, 324, 336, 344, 354, 370, 372, 390, 396, 435, 455, 481, 484, 487, 491, 496, 517, 542, 554, 609, 645, 667, 696, 851, 899, 904, 928, 948, 957, 962, 1008, 1026, 1028, 1056, 1065], "ζ = 1/4*": [56, 62, 96, 111, 121, 135, 140, 151, 167, 175, 179, 184, 196, 198, 207, 226, 229, 241, 246, 261, 272, 282, 285, 295, 296, 304, 322, 335, 345, 355, 361, 379, 396, 401, 421, 446, 447, 471, 492, 501, 505, 520, 527, 562, 613, 643, 664, 687, 870, 905, 916, 929, 949, 955, 957, 998, 1027, 1034, 1050, 1060], "ζ = 1/2": [88, 88, 101, 101, 119, 119, 144, 144, 186, 186, 190, 190, 212, 212, 223, 223, 255, 255, 258, 258, 277, 277, 291, 291, 304, 304, 313, 313, 346, 346, 384, 384, 401, 401, 420, 420, 427, 427, 484, 484, 524, 524, 556, 556, 639, 639, 658, 658, 899, 899, 928, 928, 945, 945, 977, 977, 1036, 1036, 1048, 1048]}}, "density_of_states": {"bin_width_cm-1": 100, "percent_of_modes": [3, 18, 19, 15, 11, 6, 7, 0, 3, 10, 7, 1]}, "mean_frequency_cm-1": 454, "mean_frequency_by_element_cm-1": {"Ca": 205, "Mn": 201, "Si": 581, "O": 495}, "debye_temperature_of_the_mean_frequency_K": 870, "widest_gap_cm-1": 154, "branch_groups": [{"branches": 44, "range_cm-1": [0, 566], "kinetic_energy_percent": {"O": 59, "Si": 14, "Mn": 14, "Ca": 14}}, {"branches": 4, "range_cm-1": [604, 696], "kinetic_energy_percent": {"Si": 53, "O": 46}}, {"branches": 8, "range_cm-1": [850, 1010], "kinetic_energy_percent": {"O": 77, "Si": 23}}, {"branches": 4, "range_cm-1": [1016, 1145], "kinetic_energy_percent": {"O": 56, "Si": 44}}], "zero_point_energy_meV_per_atom": 84.4, "vibrational_free_energy_meV_per_atom": {"50 K": 84, "100 K": 83, "200 K": 76, "298 K": 63, "600 K": -11, "1000 K": -162}, "vibrational_entropy_J_per_K_mol_atoms": {"50 K": 0.7, "100 K": 3.4, "200 K": 10.2, "298 K": 16.2, "600 K": 30.1, "1000 K": 41.8}, "isochoric_heat_capacity_J_per_K_mol_atoms": {"50 K": 1.9, "100 K": 6.5, "200 K": 13.2, "298 K": 17.0, "600 K": 22.0, "1000 K": 23.8}, "isochoric_specific_heat_at_298_K_J_per_g_K": 0.689, "mean_on_site_force_constant_N_per_m": {"Ca": 123, "Mn": 156, "Si": 722, "O": 309}, "rms_displacement_along_one_axis_at_298_K_Å": {"Ca": 0.091, "Mn": 0.077, "Si": 0.065, "O": 0.084}, "rms_displacement_along_one_axis_at_0_K_Å": {"Ca": 0.05, "Mn": 0.043, "Si": 0.041, "O": 0.056}, "rms_displacement_by_axis_at_298_K_Å": {"Ca": {"a": 0.109, "b": 0.081, "c": 0.09}, "Mn": {"a": 0.08, "b": 0.077, "c": 0.075}, "Si": {"a": 0.063, "b": 0.069, "c": 0.063}, "O": {"a": 0.083, "b": 0.088, "c": 0.082}}}, "structure": {"cell": {"a": 9.956, "b": 9.116, "c": 5.279, "beta": 104.95}, "sites": [["Ca", "4e", 0, 0.198, 0.25], ["Mn", "4e", 0, 0.5938, 0.25], ["Si", "8f", 0.2123, 0.0923, 0.7621], ["O", "8f", 0.121, 0.4061, 0.1551], ["O", "8f", 0.1363, 0.2437, 0.67], ["O", "8f", 0.1518, 0.0195, 0.0022]], "relaxed_in": "r²SCAN+U (U = 1.7 eV on Mn)", "starting_structure": "a measured one from the Crystallography Open Database"}, "ground_state": {"method": "r²SCAN+U", "program": "dft", "energy_above_hull_meV_per_atom": 0, "magnetic_order": "antiferromagnetic"}, "notes_on_the_results": {"notes": ["The zone's boundary is listed only where a wave doubles the cell. The softest mode there has 29% of its kinetic energy on Ca, 27% on O, 25% on Mn and 19% on Si. Ca moves furthest.", "The forces are those of its calculated antiferromagnetic order at 0 K."]}, "run_times": {"this_property": ["r²SCAN+U single point, 139 runs (spin-polarised): from 12 s (20 atoms, 64 k-points) to 67 s (40 atoms, 32 k-points) on 16 vCPUs, summing to 78 min.", "PBEsol+U single point (20 atoms, 40 k-points, spin-polarised): 21 s on 4 vCPUs (AMD EPYC).", "PBEsol+U single point (20 atoms, 180 k-points, spin-polarised): 21 s on 16 vCPUs (AMD EPYC).", "PBEsol+U relaxation (20 atoms, 40 k-points, spin-polarised, 6 steps): 16 s on 16 vCPUs (AMD EPYC).", "PBEsol+U single point with band energies, 2 runs (20 atoms, 180 k-points, spin-polarised): 21 s (bands at 15 k-points) and 40 s (bands at 96 k-points) on 16 vCPUs (AMD EPYC).", "PBEsol+U DFPT permittivity and Born charges with their ground state (20 atoms, 40 k-points, 256-point k-mesh for the field's response in a reduced basis, spin-polarised): 3.3 min on 16 vCPUs (AMD EPYC).", "phonopy, phonon spectrum and thermal properties from given force constants (20 atoms): 16 s on 4 vCPUs (Intel Xeon).", "phonopy, phonon density of states from given force constants (20 atoms): 5 s on 4 vCPUs (Intel Xeon).", "phonopy, phonon dispersion from given force constants (20 atoms): 1 s on 4 vCPUs (Intel Xeon).", "Together these used 22 vCPU-hours."]}}